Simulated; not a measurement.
{"formula": "Ba2YInO5", "space_group": "Cmc2_1", "property": "phonon spectrum", "method": {"name": "harmonic phonons by finite displacements in r²SCAN", "program": "The DFT code for the forces and phonopy 4.13 for the interpolation, with our own scripts for the force constants and sums", "known_error": "In our tests of r²SCAN on insulators without moments, the highest optical frequency at Γ, without any longitudinal shift, was typically 1.3% from the measured one (91 crystals) and the entropy at 298 K 1.2% (62), with nine in ten within about 6 and 4%, but one soft polar mode was 30% too low."}, "notes": ["The force constants are from frozen waves at 6 distinct wavevectors, on a superlattice that is at least 7 Å across.", "The LO–TO splitting is from Born charges and ε∞ found by perturbation theory with r²SCAN.", "The optical frequencies at Γ are without the shift of the longitudinal modes.", "On a superlattice under 10 Å across the displacements may be off by 5% or more, since it has few of the long waves on which they rest.", "The sums over the modes are given whether or not the crystal survives to each temperature, and leave out anharmonicity and thermal expansion.", "An instability between the calculated wavevectors could be missed, as could a weak one to a uniform strain.", "The Debye temperature is that of a Debye spectrum with the same mean frequency, and can lie far from the usual one, which rests on the sound waves.", "The dispersion's lines are in the reciprocal axes of the conventional cell, and run from Γ up to the wave that doubles the primitive cell. A point with * is interpolated, which is least sure for the lowest branches, and can make a real mode imaginary. At ζ = 0 the longitudinal modes have their shift for that direction. On a superlattice under 10 Å across, a low mode with * can be off by half or more, as one was in our test of HfVGe.", "Wavevectors q are in the reciprocal axes of the conventional cell. After ≡ comes the shortest equivalent one.", "The remaining notes are on the crystal's structure and ground state.", "The gap in r²SCAN is typically 20 to 30% too narrow, by our tests."], "structure": {"cell": {"a": 3.579, "b": 14.394, "c": 11.633}, "sites": [["Ba", "4a", 0, 0.1033, 0], ["Ba", "4a", 0, 0.1434, 0.3968], ["Y", "4a", 0, 0.2171, 0.6766], ["In", "4a", 0, 0.4766, 0.2319], ["O", "4a", 0, 0.055, 0.6467], ["O", "4a", 0, 0.2782, 0.0497], ["O", "4a", 0, 0.3186, 0.2963], ["O", "4a", 0, 0.3722, 0.6927], ["O", "4a", 0, 0.4912, 0.9044]], "relaxed_in": "r²SCAN", "starting_structure": "a calculated one from the Alexandria database"}, "values": {"has_imaginary_modes": false, "highest_frequency_cm-1": 588, "optical_frequencies_at_gamma_cm-1": [49, 54, 55, 70, 75, 79, 83, 86, 89, 106, 113, 115, 125, 126, 127, 134, 157, 163, 169, 190, 203, 207, 210, 212, 232, 241, 243, 254, 260, 265, 265, 285, 292, 301, 304, 307, 332, 360, 372, 377, 391, 415, 438, 444, 474, 503, 520, 523, 523, 540, 559], "highest_longitudinal_frequency_at_gamma_cm-1": 577, "frequencies_at_zone_boundary_cm-1": {"q = (0, 0, 1/2)": [29, 29, 38, 38, 57, 57, 67, 67, 75, 75, 84, 84, 109, 109, 125, 125, 131, 131, 149, 149, 173, 173, 199, 199, 209, 209, 225, 225, 242, 242, 255, 255, 265, 265, 299, 299, 306, 306, 334, 334, 371, 371, 397, 397, 441, 441, 469, 469, 521, 521, 523, 523, 558, 558], "q = (1, 0, 0) ≡ (0, 1, 0)": [42, 46, 47, 56, 68, 70, 75, 79, 80, 81, 82, 95, 112, 114, 117, 121, 125, 126, 151, 154, 160, 168, 177, 180, 207, 212, 223, 238, 239, 242, 258, 265, 270, 281, 302, 303, 304, 307, 337, 348, 353, 369, 400, 407, 456, 462, 474, 489, 500, 508, 523, 523, 564, 575], "q = (1, 0, 1/2) ≡ (0, 1, 1/2)": [50, 50, 52, 52, 68, 68, 71, 71, 80, 80, 84, 84, 116, 116, 119, 119, 134, 134, 145, 145, 165, 165, 178, 178, 210, 210, 230, 230, 239, 239, 267, 267, 274, 274, 296, 296, 305, 305, 349, 349, 359, 359, 403, 403, 459, 459, 479, 479, 505, 505, 523, 523, 570, 570], "q = (1/2, 1/2, 0)": [62, 67, 79, 80, 84, 92, 98, 104, 106, 113, 118, 121, 128, 129, 140, 152, 156, 159, 168, 171, 194, 199, 217, 220, 228, 232, 244, 253, 271, 275, 278, 284, 290, 298, 310, 320, 323, 326, 340, 342, 362, 369, 373, 384, 395, 399, 403, 406, 493, 493, 511, 516, 584, 586], "q = (1/2, 1/2, 1/2)": [64, 64, 80, 80, 93, 93, 97, 97, 107, 107, 117, 117, 132, 132, 144, 144, 157, 157, 171, 171, 197, 197, 219, 219, 229, 229, 248, 248, 273, 273, 282, 282, 295, 295, 316, 316, 323, 323, 334, 334, 372, 372, 377, 377, 399, 399, 404, 404, 493, 493, 513, 513, 585, 585]}, "dispersion_cm-1": {"(ζ, 0, 0)": {"ζ = 0": [0, 0, 0, 49, 54, 55, 70, 77, 81, 83, 86, 89, 106, 113, 115, 126, 127, 127, 134, 157, 163, 169, 190, 203, 210, 212, 223, 232, 243, 251, 253, 260, 265, 285, 292, 301, 304, 306, 332, 360, 372, 377, 391, 415, 431, 438, 444, 474, 503, 520, 523, 540, 559, 577], "ζ = 1/2*": [62, 67, 78, 80, 85, 90, 98, 103, 110, 112, 118, 122, 128, 129, 141, 151, 155, 156, 167, 173, 196, 200, 218, 224, 227, 232, 242, 251, 273, 275, 278, 283, 287, 301, 312, 321, 323, 325, 340, 343, 362, 369, 373, 382, 392, 399, 403, 411, 492, 493, 510, 515, 584, 586], "ζ = 1": [42, 46, 47, 56, 68, 70, 75, 79, 80, 81, 82, 95, 112, 114, 117, 121, 125, 126, 151, 154, 160, 168, 177, 180, 207, 212, 223, 238, 239, 242, 258, 265, 270, 281, 302, 303, 304, 307, 337, 348, 353, 369, 400, 407, 456, 462, 474, 489, 500, 508, 523, 523, 564, 575]}, "(0, ζ, 0)": {"ζ = 0": [0, 0, 0, 49, 54, 55, 70, 75, 79, 83, 86, 89, 107, 113, 117, 125, 126, 127, 134, 157, 169, 175, 190, 207, 210, 210, 212, 234, 241, 243, 253, 265, 265, 275, 285, 301, 304, 307, 331, 360, 371, 377, 385, 415, 438, 444, 474, 493, 503, 523, 523, 540, 540, 568], "ζ = 1/2*": [30, 31, 53, 54, 62, 65, 68, 72, 75, 77, 84, 90, 108, 116, 121, 124, 126, 132, 136, 150, 164, 172, 188, 194, 207, 211, 221, 234, 239, 243, 259, 264, 269, 279, 285, 303, 307, 318, 328, 354, 361, 370, 394, 409, 446, 455, 473, 493, 500, 522, 523, 523, 556, 572], "ζ = 1": [42, 46, 47, 56, 68, 70, 75, 79, 80, 81, 82, 95, 112, 114, 117, 121, 125, 126, 151, 154, 160, 168, 177, 180, 207, 212, 223, 238, 239, 242, 258, 265, 270, 281, 302, 303, 304, 307, 337, 348, 353, 369, 400, 407, 456, 462, 474, 489, 500, 508, 523, 523, 564, 575]}, "(0, 0, ζ)": {"ζ = 0": [0, 0, 0, 49, 54, 55, 72, 75, 79, 83, 86, 90, 106, 113, 115, 125, 126, 134, 144, 157, 163, 188, 190, 203, 207, 210, 216, 232, 241, 243, 254, 260, 265, 265, 292, 301, 304, 307, 332, 339, 372, 373, 391, 402, 437, 444, 464, 474, 520, 521, 523, 523, 558, 559], "ζ = 1/4*": [15, 20, 28, 41, 56, 61, 66, 72, 74, 81, 85, 94, 98, 115, 121, 125, 126, 139, 140, 155, 166, 181, 195, 202, 208, 210, 219, 230, 241, 243, 254, 258, 265, 265, 295, 301, 304, 307, 332, 337, 371, 372, 393, 401, 438, 443, 466, 473, 520, 521, 523, 523, 558, 559], "ζ = 1/2": [29, 29, 38, 38, 57, 57, 67, 67, 75, 75, 84, 84, 109, 109, 125, 125, 131, 131, 149, 149, 173, 173, 199, 199, 209, 209, 225, 225, 242, 242, 255, 255, 265, 265, 299, 299, 306, 306, 334, 334, 371, 371, 397, 397, 441, 441, 469, 469, 521, 521, 523, 523, 558, 558]}}, "density_of_states": {"bin_width_cm-1": 40, "percent_of_modes": [1, 9, 14, 11, 8, 7, 8, 11, 6, 7, 4, 2, 6, 2, 4]}, "mean_frequency_cm-1": 255, "mean_frequency_by_element_cm-1": {"Ba": 107, "Y": 184, "In": 162, "O": 347}, "debye_temperature_of_the_mean_frequency_K": 489, "widest_gap_cm-1": 0, "zero_point_energy_meV_per_atom": 47.4, "vibrational_free_energy_meV_per_atom": {"50 K": 47, "100 K": 44, "200 K": 30, "298 K": 7, "600 K": -104, "1000 K": -309}, "vibrational_entropy_J_per_K_mol_atoms": {"50 K": 2.7, "100 K": 8.2, "200 K": 18.6, "298 K": 26.6, "600 K": 42.7, "1000 K": 55.1}, "isochoric_heat_capacity_J_per_K_mol_atoms": {"50 K": 5.1, "100 K": 11.3, "200 K": 18.5, "298 K": 21.5, "600 K": 24.0, "1000 K": 24.6}, "isochoric_specific_heat_at_298_K_J_per_g_K": 0.346, "mean_on_site_force_constant_N_per_m": {"Ba": 114, "Y": 210, "In": 264, "O": 127}, "rms_displacement_along_one_axis_at_298_K_Å": {"Ba": 0.091, "Y": 0.075, "In": 0.081, "O": 0.093}, "rms_displacement_along_one_axis_at_0_K_Å": {"Ba": 0.037, "Y": 0.036, "In": 0.036, "O": 0.06}, "rms_displacement_by_axis_at_298_K_Å": {"Ba": {"a": 0.084, "b": 0.083, "c": 0.103}, "Y": {"a": 0.073, "b": 0.07, "c": 0.081}, "In": {"a": 0.072, "b": 0.082, "c": 0.089}, "O": {"a": 0.091, "b": 0.087, "c": 0.1}}}, "ground_state": {"method": "r²SCAN", "program": "dft", "energy_above_hull_meV_per_atom": 41, "magnetic_order": "none"}, "notes_on_the_results": {"notes": ["The zone's boundary is listed only where a wave doubles the cell. The softest mode there has 53% of its kinetic energy on Ba, 18% on In, 16% on Y and 13% on O, and moves the atoms mostly along a.", "The spectrum has no gap wider than 6 cm⁻¹."]}, "run_times": {"this_property": ["r²SCAN single point, 145 runs: from 9 s (18 atoms, 64 k-points) to 29 s (36 atoms, 32 k-points) on 16 vCPUs (AMD EPYC), summing to 44 min.", "r²SCAN DFPT permittivity and Born charges with their ground state (18 atoms, 40 k-points, further k-points of its own for the field's response): 24 s on 16 vCPUs (AMD EPYC).", "phonopy, phonon spectrum and thermal properties from given force constants (18 atoms): 5 s on 4 vCPUs (AMD EPYC).", "phonopy, phonon density of states from given force constants (18 atoms): 3 s on 4 vCPUs (AMD EPYC).", "phonopy, phonon dispersion from given force constants (18 atoms): 2 s on 4 vCPUs (AMD EPYC).", "Together these used 12 vCPU-hours."]}}